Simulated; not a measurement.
{"formula": "Ta6Co16Ge7", "space_group": "Fm-3m", "property": "orbital make-up of the electronic states", "method": {"name": "r²SCAN, with Löwdin's projections of the states", "program": "our DFT code", "known_error": "In our tests on 61 crystals, our DFT code and VASP agreed within 0.05 eV on a centre and 1 point on a share nine times in ten, but another choice of orbitals often changes a share by 10 to 60% of itself, and typically moves a centre by 0.1 eV, or by 0.3 for an early metal's d and 0.7 for a metal's p."}, "notes": ["Our DFT code projects the states on free atoms' orbitals, made orthogonal by Löwdin's method, and our own script averages over energy, so counts and shares are approximate.", "A shell's centre is the mean energy of the middle 80% of its filled states, over all its element's atoms, and its marks are the means around their 10% and 90% points. Its count includes its share of the bonds, so a formally empty shell has one too.", "Energies are from the Fermi level, and states are counted down to −12 eV, or −17 for Ta 5d, Ge 4s and Ge 4p. A shell may have gaps between its marks, so its centre is a mean and needn't be a level. Weight in a distant band can pull a mark far out, and the centre too.", "Densities of states are of both spins, and are converged to about 5%, except beside narrow peaks and in dips. Those at the Fermi level are averaged over about 0.1 eV, so beside a steep edge they take in its tail.", "The rest of the states lies in shells that aren't named, such as most elements' outer s, or in no orbital, as between the atoms. Most metals' empty p shells aren't projected on, so their neighbours' counts and shares take in part of that weight.", "These states are calculated without spin–orbit coupling, which would split Ta 5d.", "The remaining notes are on the crystal's structure and ground state.", "r²SCAN puts the magnetic metals Cr, Fe and Co too low in energy beside many of their compounds, so one that has been made can seem unstable, most of all where that element is among its competing phases.", "r²SCAN can give a metal moments that are too large, or that the real one lacks, and can choose the wrong order."], "structure": {"cell": {"a": 11.321}, "sites": [["Ta", "24e", 0.2997, 0, 0], ["Co", "32f", 0.1188, 0.1188, 0.1188], ["Co", "32f", 0.3299, 0.3299, 0.3299], ["Ge", "4a", 0, 0, 0], ["Ge", "24d", 0, 0.25, 0.25]], "relaxed_in": "r²SCAN", "starting_structure": "a calculated one from the Materials Project"}, "values": {"filled_shells": {"Ta 5d": {"electrons_per_atom": 4.0, "centre_eV": -2.73, "lower_mark_eV": -6.1, "upper_mark_eV": -0.7}, "Co 3d": {"electrons_per_atom": 7.9, "centre_eV": -2.35, "lower_mark_eV": -4.5, "upper_mark_eV": -0.7}, "Ge 4s": {"electrons_per_atom": 1.3, "centre_eV": -10.47, "lower_mark_eV": -11.8, "upper_mark_eV": -5.9}, "Ge 4p": {"electrons_per_atom": 3.2, "centre_eV": -4.81, "lower_mark_eV": -6.9, "upper_mark_eV": -1.6}}, "states_at_the_fermi_level_per_eV_per_atom": 0.54, "mean_states_per_eV_per_atom_in_ranges_from_the_fermi_level": {"−1.5 to 0 eV": 1.05, "−0.3 to 0 eV": 0.63, "0 to 0.3 eV": 0.34, "0 to 1.5 eV": 0.75}, "shares_at_the_fermi_level_percent": {"Co 3d": 63, "Ta 5d": 20, "Ge 4p": 7, "Ge 4s": 1, "the rest": 8}, "states_at_the_fermi_level_per_eV_per_atom_of_its_element": {"Ta 5d": 0.54, "Co 3d": 0.62, "Ge 4s": 0.014, "Ge 4p": 0.17}}, "ground_state": {"method": "r²SCAN", "program": "our DFT code", "energy_above_hull_meV_per_atom": 94, "magnetic_order": "antiferromagnetic"}, "notes_on_the_results": {"notes": ["Within 1.5 eV of the Fermi level the density of states, per eV and atom and averaged over about 0.1 eV, is highest (1.62) at −0.90 eV. Within 1.5 eV of the Fermi level it is lowest (0.26) at +0.15 eV."]}, "run_times": {"this_property": ["Our DFT code, r²SCAN single point with density of states (29 atoms, 6×6×6 k-mesh, 10×10×10 k-mesh for the density of states, spin-polarised): 4.3 min on 16 vCPUs (AMD EPYC)."]}}